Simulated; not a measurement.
{"formula": "BaCd2SbAs", "space_group": "P3m1", "property": "Mössbauer parameters", "of": {"nucleus": "121Sb"}, "method": {"name": "r²SCAN+rVV10", "program": "dft", "known_error": "In our tests its isomer shifts missed 16 measured ones by 0.5 mm/s on average, and its quadrupole couplings missed 83 measured ones of various elements, three of them Sb's, by 10% in the median."}, "notes": ["The parameters are for atoms at rest. Velocities are for the γ ray of 37.13 keV. The coupling is eQVzz, for the ground level's tabulated quadrupole moment Q of −543 mb (Stone, IAEA, INDC(NDS)-0833, 2021).", "The isomer shift is against InSb, from the density at the nucleus by a straight line that is fitted to the measured shifts of 16 sites. In our tests that line put InSb itself at +0.47 mm/s, and not at zero. How well it ranks similar crystals hasn't been tested.", "Spin–orbit coupling is left out, which can move the gradients at and beside Sb. In our tests it moved some heavy elements' by next to nothing, and Bi's in Bi₂Se₃ by over half."], "caution": "The crystal's structure or ground state is in some doubt; see the notes after the results.", "values": {"sites": {"Sb": {"isomer_shift_mm_per_s": 0.89, "quadrupole_coupling_mm_per_s": -0.06, "Vzz_1e21_V_per_m2": 0.139, "asymmetry": 0, "Vzz_axis": "along c (towards a neighbouring Cd)"}}}, "structure": {"cell": {"a": 4.659, "c": 7.891}, "sites": [["Ba", "1a", 0, 0, 0], ["Cd", "1b", "1/3", "2/3", 0.3478], ["Cd", "1c", "2/3", "1/3", 0.6041], ["Sb", "1b", "1/3", "2/3", 0.7215], ["As", "1c", "2/3", "1/3", 0.2463]], "relaxed_in": "r²SCAN+rVV10", "starting_structure": "a calculated one from the Open Quantum Materials Database"}, "ground_state": {"method": "r²SCAN+rVV10", "program": "dft", "energy_above_hull_meV_per_atom": 16, "magnetic_order": "none"}, "notes_on_the_results": {"notes": ["By Löwdin's projections, Sb's valence shell holds 1.67 s and 4.41 p electrons, of which the p orbital along the axis of Vzz holds 1.48 electrons, and the two across it 1.47 each on average. These counts move charge from anions to cations, so they compare only between sites with like neighbours, and to about 0.03 electron. In our tests an imbalance of under 0.2 electron followed the gradient poorly. In a few test crystals an s electron was worth about −19 mm/s of shift, and a p electron +1.", "The remaining notes are on the crystal's structure and ground state.", "The ground state's bands, in r²SCAN+rVV10, touch or overlap only slightly, and that functional can close a real gap."]}, "run_times": {"this_property": ["r²SCAN+rVV10 single point with electric field gradients, 2 runs (5 atoms): 14 s (1,536 k-points) and 23 s (3,300 k-points) on 16 vCPUs (Intel Xeon).", "r²SCAN+rVV10 single point (5 atoms, 756 k-points): 42 s on 4 vCPUs (Intel Xeon).", "Together these used 13 vCPU-minutes."]}}